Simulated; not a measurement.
{"formula": "Ca2NiIr2", "space_group": "Immm", "property": "Mössbauer parameters", "of": {"nucleus": "193Ir"}, "method": {"name": "r²SCAN", "program": "dft", "known_error": "These runs use's own PAW data, which differ from the ground state's."}, "notes": ["Spin–orbit coupling is left out, which can move the gradients at and beside Ir. In our tests it moved some heavy elements' by next to nothing, and Bi's in Bi₂Se₃ by over half."], "values": {"sites": {"Ir": {"isomer_shift_mm_per_s": 2.35, "quadrupole_splitting_mm_per_s": -1.99, "Vzz_1e21_V_per_m2": -12.9, "asymmetry": 0.15, "Vzz_axis": "along a"}}}, "structure": {"cell": {"a": 4.386, "b": 4.96, "c": 9.051}, "sites": [["Ca", "4i", 0, 0, 0.3063], ["Ni", "2b", 0, 0.5, 0.5], ["Ir", "4g", 0, 0.2535, 0]], "relaxed_in": "r²SCAN", "starting_structure": "a calculated one from the Alexandria database"}, "ground_state": {"method": "r²SCAN", "program": "dft", "energy_above_hull_meV_per_atom": 34, "magnetic_order": "none"}, "notes_on_the_results": {"notes": ["The parameters are for atoms at rest. Velocities are for the γ ray of 73 keV. The splitting has the sign of eQVzz, for the ground level's tabulated quadrupole moment Q of +751 mb (Stone, IAEA, INDC(NDS)-0833, 2021).", "By Löwdin's projections in the DFT code, Ir's d orbitals hold 8.09 electrons, and dxy + dx²−y² − (dxz + dyz)/2 − dz² is −0.14, with z along the axis of Vzz. These counts move charge from anions to cations, so they compare only between sites with like neighbours, and to about 0.03 electron. A positive imbalance makes Vzz more positive, but uneven p orbitals, which aren't counted, often outweigh it.", "The isomer shift is against Ir metal, from the density at the nucleus by a straight line that is fitted to the measured shifts of 7 sites. So few sites make the known error itself unsure, and five of them are complex ions, which we calculated in salts of our own choice."]}, "run_times": {"this_property": ["r²SCAN single point with electric field gradients (5 atoms, 4,000 k-points): 74 s on 4 vCPUs (Intel Xeon).", "r²SCAN single point with electric field gradients on a coarser k-mesh as a check (5 atoms, 2,000 k-points): 52 s on 4 vCPUs (Intel Xeon).", "r²SCAN single point (5 atoms, 864 k-points): 23 s on 4 vCPUs (AMD EPYC).", "Together these used 9.9 vCPU-minutes."]}}